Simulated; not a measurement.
{"formula": "ZnMnGa4Se8", "space_group": "P-4", "property": "electric field gradients and quadrupole couplings", "method": {"name": "r²SCAN+rVV10", "program": "dft", "known_error": "In our tests on 74 crystals, none a known magnet or with a U, 83 quadrupole couplings lay typically 10% from the measured ones, but small ones can be far off, and in four salts with nearly degenerate d orbitals Fe's Mössbauer splittings were mostly 1.6 to 3 times too large."}, "notes": ["The gradients are for atoms at rest. Vzz is the tensor's principal value of largest size. A coupling is the size of eQVzz/h, for the isotope's tabulated quadrupole moment Q (Stone, IAEA, INDC(NDS)-0833, 2021). A site's number counts its element's sites in the structure's order.", "The gradients are those of the magnetic state, whose order, uneven filling of the orbitals or slight distortion can give a site a gradient or an asymmetry that the structure's symmetry forbids. Where it makes a site's atoms differ, the largest is given. An NQR line leaves out the hyperfine field of that order, which would split it.", "The remaining notes are on the crystal's structure and ground state.", "Without a U, the gap in r²SCAN+rVV10 of a compound with moments on an open d shell can be several times too narrow.", "r²SCAN+rVV10 can choose the wrong magnetic order, or give one to a crystal that really has none."], "values": {"sites": {"Zn": {"Vzz_1e21_V_per_m2": 0.78, "asymmetry": 0.0, "isotope": "67Zn", "quadrupole_coupling_size_MHz": 2.31, "highest_NQR_line_MHz": 0.692}, "Mn": {"Vzz_1e21_V_per_m2": 0.56, "asymmetry": 0.01, "isotope": "55Mn", "quadrupole_coupling_size_MHz": 4.48, "highest_NQR_line_MHz": 1.34}, "Ga1": {"Vzz_1e21_V_per_m2": -0.91, "asymmetry": 0.03, "Vzz_axis": "along c", "isotope": "69Ga", "quadrupole_coupling_size_MHz": 3.78, "highest_NQR_line_MHz": 1.89}, "Ga2": {"Vzz_1e21_V_per_m2": 0.144, "asymmetry": 0.01, "Vzz_axis": "along c", "isotope": "69Ga", "quadrupole_coupling_size_MHz": 0.597, "highest_NQR_line_MHz": 0.298}, "Ga3": {"Vzz_1e21_V_per_m2": -0.65, "asymmetry": 0.67, "Vzz_axis": "at right angles to c", "isotope": "69Ga", "quadrupole_coupling_size_MHz": 2.7, "highest_NQR_line_MHz": 1.45}, "Se1": {"Vzz_1e21_V_per_m2": -20.3, "asymmetry": 0.75}, "Se2": {"Vzz_1e21_V_per_m2": -19.5, "asymmetry": 0.5}}}, "structure": {"cell": {"a": 5.584, "c": 10.842}, "sites": [["Zn", "1a", 0, 0, 0], ["Mn", "1d", 0.5, 0.5, 0.5], ["Ga", "1b", 0, 0, 0.5], ["Ga", "1c", 0.5, 0.5, 0], ["Ga", "2g", 0, 0.5, 0.2478], ["Se", "4h", 0.2309, 0.2527, 0.6359], ["Se", "4h", 0.2423, 0.7345, 0.8678]], "relaxed_in": "r²SCAN+rVV10", "starting_structure": "a calculated one from the Materials Project"}, "ground_state": {"method": "r²SCAN+rVV10", "program": "dft", "energy_above_hull_meV_per_atom": 1, "magnetic_order": "antiferromagnetic"}, "notes_on_the_results": {"notes": ["By Löwdin's projections, Ga1's p orbital along the axis of Vzz holds 0.58 electrons, and the two across it 0.59 each on average; Ga2's p orbital along the axis of Vzz holds 0.56 electrons, and the two across it 0.59 each on average; Ga3's p orbital along the axis of Vzz holds 0.58 electrons, and the two across it 0.58 each on average. These counts move charge from anions to cations, so they compare only between sites with like neighbours, and to about 0.03 electron. In our tests an imbalance of under 0.2 electron followed the gradient poorly."]}, "run_times": {"this_property": ["r²SCAN+rVV10 single point with electric field gradients (28 atoms, 64 k-points, spin-polarised): 3.1 min on 16 vCPUs (AMD EPYC).", "r²SCAN+rVV10 single point (28 atoms, 64 k-points, spin-polarised): 3.6 min on 16 vCPUs (AMD EPYC).", "Together these used 1.8 vCPU-hours."]}}